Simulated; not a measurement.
{"formula": "BaCaMgP2", "space_group": "Cmc2_1", "property": "Bader charges", "method": {"name": "r²SCAN+rVV10, with Bader's analysis of the density", "program": "our DFT code", "known_error": "In our tests on over 100 crystals, our DFT code's and VASP's mean charges of an element differed by 0.01 e in the median, and by about 0.3 e at most, in perchlorates, where our DFT code's match a calculation with all the electrons."}, "notes": ["A Bader charge is not an oxidation state: in a salt it's usually smaller, and in an alloy it also counts how the atoms share the space.", "Our own script averages the atoms' charges, and gives any maximum of the density on a bond between two like atoms of a non-metal or metalloid to those atoms."], "caution": "The crystal's structure or ground state is in some doubt; see the notes after the results.", "structure": {"cell": {"a": 4.34, "b": 17.305, "c": 6.976}, "sites": [["Ba", "4a", 0, 0.1988, 0], ["Ca", "4a", 0, 0.0271, 0.2953], ["Mg", "4a", 0, 0.4078, 0.131], ["P", "4a", 0, 0.1617, 0.5381], ["P", "4a", 0, 0.4469, 0.5028]], "relaxed_in": "r²SCAN+rVV10", "starting_structure": "a calculated one from the Open Quantum Materials Database"}, "values": {"mean_charges_e": {"Ba": 1.34, "Ca": 1.4, "Mg": 1.57, "P": -2.16}, "mean_basin_volumes_Å3": {"Ba": 29.1, "Ca": 14.1, "Mg": 6.8, "P": 40.5}}, "ground_state": {"method": "r²SCAN+rVV10", "program": "our DFT code", "energy_above_hull_meV_per_atom": 0, "magnetic_order": "none"}, "notes_on_the_results": {"notes": ["The remaining notes are on the crystal's structure and ground state.", "At its size, the gap in r²SCAN+rVV10 is typically 20 to 40% too narrow, by our tests, and can be under half the real one."]}, "run_times": {"this_property": ["Our DFT code, r²SCAN+rVV10 single point with Bader charges (10 atoms, 162 k-points): 31 s on 4 vCPUs (AMD EPYC)."]}}